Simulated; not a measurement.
{"formula": "Li2PuI6", "space_group": "P-31m", "property": "refractive index and optical absorption", "method": {"name": "r²SCAN+rVV10 by independent particles, moved to HSE06's gap, without excitons, local fields, phonons or spin–orbit coupling", "program": "dft", "known_error": "We have no test on magnets, and in our tests on 54 other crystals with direct gaps over 1.2 eV, it missed the refractive index measured below the gap by 3% on average."}, "notes": ["Spin–orbit coupling, which is left out, splits a partly filled f shell, and may change the gap and this spectrum markedly.", "The onsets share the error of HSE06's gap. We have no test on such magnets, and in our tests on four magnetic dioxides of actinides HSE06 missed the measured gap by 0.3 eV on average.", "The remaining notes are on the crystal's structure and ground state.", "A partly filled 5f shell has several states in r²SCAN, and a calculation can end in one that is up to 0.1 eV per atom above the lowest, with another gap and another ranking of the magnetic orders.", "r²SCAN puts the filled 5f levels of plutonium too high and the empty ones too low, so the real gap may be much wider than r²SCAN's, as it was by 1.5 to 2 eV in our tests of three dioxides.", "r²SCAN+rVV10 can choose the wrong magnetic order, or give one to a crystal that really has none."], "caution": "Some of these results are doubtful; see the notes after them.", "values": {"refractive_index_at_long_wavelengths": 2.28, "electronic_permittivity": 5.22, "refractive_index_at_589_nm": 2.08, "refractive_index_at_589_nm_by_polarisation": {"across c": 2.07, "along c": 2.1}, "birefringence_at_long_wavelengths": 0.135, "birefringence_at_589_nm": 0.264, "abbe_number": null, "onset_of_direct_absorption_at_1_per_μm_eV": 1.45, "onset_above_band_gap_eV": 0.07, "onset_of_direct_absorption_at_10_per_μm_eV": 1.8, "direct_absorption_at_589_nm_per_μm": 10, "efficiency_of_an_ideal_solar_cell_0.5_μm_thick_by_direct_absorption_percent": 30.7}, "structure": {"cell": {"a": 7.348, "c": 6.873}, "sites": [["Li", "2c", "1/3", "2/3", 0], ["Pu", "1a", 0, 0, 0], ["I", "6k", 0.3347, 0, 0.2491]], "relaxed_in": "r²SCAN+rVV10", "starting_structure": "a calculated one, made by putting other elements into a structure from the Materials Project or the Crystallography Open Database and relaxing it with the learned potential PET-OMat"}, "ground_state": {"method": "r²SCAN+rVV10", "program": "dft", "energy_above_hull_meV_per_atom": 0, "magnetic_order": "antiferromagnetic"}, "notes_on_the_results": {"notes": ["Every transition is moved up by 0.72 eV, which makes the least direct gap 1.41 eV, as in HSE06. The band gap in HSE06 is 1.37 eV, and without phonons nothing is absorbed between the two.", "The transition across r²SCAN+rVV10's least direct gap is forbidden or nearly so: its Kane energy 2|p|²/m is under 0.01 eV. No transition at that point up to 3.0 eV higher has a mean Kane energy of 1 eV.", "The polarisations' onsets lie close together: their spread, from where one reaches 1 per μm to where all do, is 0.04 eV.", "Up to 8 eV, the mean ε₂, smoothed by 0.1 eV, has peaks of 3.0 at 1.9 eV, 2.0 at 3.3 eV, 3.6 at 4.8 eV and 3.0 at 5.7 eV.", "Light of 589 nm lies above the direct gap, so the index there is the real part of a complex one, which we haven't tested and which can change fast with the wavelength. The mean index doesn't rise from 656 nm to 486, where it is 2.45 and 2.21, so it has no Abbe number.", "Sunlight (AM1.5G) offers 33.9 mA/cm² above the band gap of 1.37 eV, of which a film 500 nm thick on a mirror, with no reflection at its front, absorbs 31.0. With only the radiative loss of a perfect absorber with that gap, a film's efficiency would be 30.7%. That is as uncertain as the absorption near the edge.", "The shift exceeds the gap that it corrects, so the strength of the absorption near the edge is uncertain. Where that absorption is strong, the index is uncertain too, even at long wavelengths. In a magnet one shift for all transitions is crude, and those within an ion's own shell, which colour many such crystals, are missing. Its magnetic order, with its orbitals, has less symmetry than the given structure, and so adds to any difference between polarisations. Domains, or warmth, would average that part out. Local fields would lower the index and the absorption most for light polarised perpendicular to its layers. In our tests on four layered semiconductors, that index less the one within the layers was 0.2 to 0.6 too high, so a large birefringence may be half the real one, and a small one many times too small or of the wrong sign. With Pu, spin–orbit coupling could lower the edge by anything from almost nothing to about 1.2 eV, and no value from this spectrum is corrected for that. If p, d or f levels of Pu and I form a band edge, spin–orbit coupling mixes them, which can brighten a weak or forbidden transition, though not one that parity forbids. r²SCAN+rVV10 misplaces the f levels of Pu, so the transitions from or to them are unreliable.", "The order of its spins splits polarisations that the given structure makes alike, so the spread of the onsets is unsure, and the birefringence may owe something to that order.", "The remaining notes are on the crystal's structure and ground state.", "The ground state's moments on plutonium are the spins alone, without the orbital moments that spin–orbit coupling brings. The real moments on plutonium, and their order, may be quite different, or they may vanish.", "In its magnetic order, a distortion strains the crystal by up to 1.0% and shifts atoms by up to 0.03 Å, which is averaged out in the structure that is given."]}, "run_times": {"this_property": ["HSE06 single point with band energies (18 atoms, 12 k-points, bands at 5 k-points, spin-polarised): 29 min on 16 vCPUs (AMD EPYC).", "HSE06 single point with band energies (18 atoms, 12 k-points, bands at 5 k-points, spin-polarised): 16 min on 32 vCPUs (AMD EPYC).", "PBEsol+U single point, 2 runs (18 atoms, 6 k-points, spin-polarised): 24 s to 4.2 min each on 4 vCPUs (AMD EPYC).", "PBEsol+U search for the lowest filling of the orbitals (18 atoms, 6 k-points, spin-polarised, light settings): 3.4 min on 4 vCPUs (AMD EPYC).", "r²SCAN+rVV10 single point with independent-particle optics, 2 runs (18 atoms, 75 k-points, spin-polarised): 2.4 min (1 k-point for the optics, 55 empty bands) and 31 min (133 empty bands, k·p interpolation between the k-points) on 16 vCPUs (AMD EPYC).", "Together these used 26 vCPU-hours."]}}